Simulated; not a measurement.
{"series": "Responses to fields and strains: Fluorite oxides, in a cell of 32 formula units, as a (011) film at +2% strain", "what_changes": "the host", "about": "These values are gathered from the members' own records, and the series may have further members that aren't given here. A pair of members is compared in the methods that have both. The methods disagree on it if two put it in opposite orders, each by more than any stated margin, and it's otherwise too close to tell if one is within that margin. Signs are counted likewise. A percentage is null where the mean size is within the margin. Agreement between methods doesn't show that they're right.", "quantities": [{"quantity": "the polar phase's static permittivity normal to the film", "methods_and_checks": ["DFT, for one domain at 0 K, from structures that the learned potential PET-MAD proposed. Each functional has its own relaxations. Against measurements, the static permittivity of stress-free cells in r²SCAN+rVV10 had errors of −31 to +145% (8 values) in HfO2 and its alloys and −11 to +27% (6 values) in ZrO2 and its alloys."], "members": [{"member": "Hf0.5Zr0.5O2", "r²SCAN+rVV10": 25.9, "r²SCAN": 27.0, "PBEsol": 27.4, "LDA": 25.4}, {"member": "HfO2", "r²SCAN+rVV10": 23.3, "r²SCAN": 24.3, "PBEsol": 24.7, "LDA": 23.2}, {"member": "ZrO2", "r²SCAN+rVV10": 28.8, "r²SCAN": 30.0, "PBEsol": 30.2, "LDA": 27.9}], "agreement": {"margin": 0.3, "all methods": {"on_each_member's_sign": {"agree": 3, "disagree": 0}, "on_each_pair's_order": {"agree": 3, "disagree": 0}}, "r²SCAN against r²SCAN+rVV10": {"on_each_member's_sign": {"agree": 3, "disagree": 0}, "on_each_pair's_order": {"agree": 3, "disagree": 0}, "mean_difference": 1.1, "mean_absolute_difference_as_percent_of_the_mean_size": 4.2, "mean_absolute_difference_in_changes_between_members_as_percent_of_their_mean_size": 3.6}, "PBEsol against r²SCAN+rVV10": {"on_each_member's_sign": {"agree": 3, "disagree": 0}, "on_each_pair's_order": {"agree": 3, "disagree": 0}, "mean_difference": 1.43, "mean_absolute_difference_as_percent_of_the_mean_size": 5.5, "mean_absolute_difference_in_changes_between_members_as_percent_of_their_mean_size": 1.8}, "LDA against r²SCAN+rVV10": {"on_each_member's_sign": {"agree": 3, "disagree": 0}, "on_each_pair's_order": {"agree": 3, "disagree": 0}, "mean_difference": -0.5, "mean_absolute_difference_as_percent_of_the_mean_size": 1.9, "mean_absolute_difference_in_changes_between_members_as_percent_of_their_mean_size": 14.5}}}, {"quantity": "the polar phase's e33, in C/m²", "methods_and_checks": ["DFT, for one domain at 0 K, from structures that the learned potential PET-MAD proposed. Each functional has its own relaxations. Signs are for an axis along the polarisation, as counted from the fluorite structure. This quantity wasn't checked against measurements in HfO2 or ZrO2."], "members": [{"member": "Hf0.5Zr0.5O2", "r²SCAN+rVV10": -1.75, "r²SCAN": -1.77, "PBEsol": -1.66, "LDA": -1.7}, {"member": "HfO2", "r²SCAN+rVV10": -1.67, "r²SCAN": -1.73, "PBEsol": -1.6, "LDA": -1.59}, {"member": "ZrO2", "r²SCAN+rVV10": -1.86, "r²SCAN": -1.8, "PBEsol": -1.75, "LDA": -1.84}], "agreement": {"margin": 0.015, "all methods": {"on_each_member's_sign": {"agree": 3, "disagree": 0}, "on_each_pair's_order": {"agree": 3, "disagree": 0}}, "r²SCAN against r²SCAN+rVV10": {"on_each_member's_sign": {"agree": 3, "disagree": 0}, "on_each_pair's_order": {"agree": 3, "disagree": 0}, "mean_difference": -0.00667, "mean_absolute_difference_as_percent_of_the_mean_size": 2.7, "mean_absolute_difference_in_changes_between_members_as_percent_of_their_mean_size": 63.2}, "PBEsol against r²SCAN+rVV10": {"on_each_member's_sign": {"agree": 3, "disagree": 0}, "on_each_pair's_order": {"agree": 3, "disagree": 0}, "mean_difference": 0.09, "mean_absolute_difference_as_percent_of_the_mean_size": 5.1, "mean_absolute_difference_in_changes_between_members_as_percent_of_their_mean_size": 21.1}, "LDA against r²SCAN+rVV10": {"on_each_member's_sign": {"agree": 3, "disagree": 0}, "on_each_pair's_order": {"agree": 3, "disagree": 0}, "mean_difference": 0.05, "mean_absolute_difference_as_percent_of_the_mean_size": 2.8, "mean_absolute_difference_in_changes_between_members_as_percent_of_their_mean_size": 31.6}}}, {"quantity": "the polar phase's d33 with its plane clamped, in pm/V", "methods_and_checks": ["DFT, for one domain at 0 K, from structures that the learned potential PET-MAD proposed. Each functional has its own relaxations. Signs are for an axis along the polarisation, as counted from the fluorite structure. This quantity wasn't checked against measurements in HfO2 or ZrO2."], "members": [{"member": "Hf0.5Zr0.5O2", "r²SCAN+rVV10": -3.13, "r²SCAN": -3.19, "PBEsol": -3.0, "LDA": -2.75}, {"member": "HfO2", "r²SCAN+rVV10": -2.53, "r²SCAN": -2.67, "PBEsol": -2.49, "LDA": -2.22}, {"member": "ZrO2", "r²SCAN+rVV10": -3.32, "r²SCAN": -3.21, "PBEsol": -3.18, "LDA": -2.95}], "agreement": {"margin": 0.05, "all methods": {"on_each_member's_sign": {"agree": 3, "disagree": 0}, "on_each_pair's_order": {"agree": 2, "disagree": 0, "too_close_to_tell": 1}}, "r²SCAN against r²SCAN+rVV10": {"on_each_member's_sign": {"agree": 3, "disagree": 0}, "on_each_pair's_order": {"agree": 2, "disagree": 0, "too_close_to_tell": 1}, "mean_difference": -0.03, "mean_absolute_difference_as_percent_of_the_mean_size": 3.5, "mean_absolute_difference_in_changes_between_members_as_percent_of_their_mean_size": 31.6}, "PBEsol against r²SCAN+rVV10": {"on_each_member's_sign": {"agree": 3, "disagree": 0}, "on_each_pair's_order": {"agree": 3, "disagree": 0}, "mean_difference": 0.103, "mean_absolute_difference_as_percent_of_the_mean_size": 3.5, "mean_absolute_difference_in_changes_between_members_as_percent_of_their_mean_size": 12.7}, "LDA against r²SCAN+rVV10": {"on_each_member's_sign": {"agree": 3, "disagree": 0}, "on_each_pair's_order": {"agree": 3, "disagree": 0}, "mean_difference": 0.353, "mean_absolute_difference_as_percent_of_the_mean_size": 11.8, "mean_absolute_difference_in_changes_between_members_as_percent_of_their_mean_size": 8.9}}}, {"quantity": "the monoclinic phase's static permittivity normal to the film, with its long axis (when stress-free) at about 45° to the film's normal, its twofold axis in the film's plane and the normal within its obtuse angle", "methods_and_checks": ["DFT, for one domain at 0 K, from structures that the learned potential PET-MAD proposed. Each functional has its own relaxations. Against measurements, the static permittivity of stress-free cells in r²SCAN+rVV10 had errors of −31 to +145% (8 values) in HfO2 and its alloys and −11 to +27% (6 values) in ZrO2 and its alloys."], "members": [{"member": "Hf0.5Zr0.5O2", "r²SCAN+rVV10": 22.3, "r²SCAN": 22.5, "PBEsol": 22.8, "LDA": 21.6}, {"member": "HfO2", "r²SCAN+rVV10": 20.8, "r²SCAN": 21.0, "PBEsol": 21.4, "LDA": 20.4}, {"member": "ZrO2", "r²SCAN+rVV10": 24.0, "r²SCAN": 24.1, "PBEsol": 24.2, "LDA": 22.8}], "agreement": {"margin": 0.2, "all methods": {"on_each_member's_sign": {"agree": 3, "disagree": 0}, "on_each_pair's_order": {"agree": 3, "disagree": 0}}, "r²SCAN against r²SCAN+rVV10": {"on_each_member's_sign": {"agree": 3, "disagree": 0}, "on_each_pair's_order": {"agree": 3, "disagree": 0}, "mean_difference": 0.167, "mean_absolute_difference_as_percent_of_the_mean_size": 0.7, "mean_absolute_difference_in_changes_between_members_as_percent_of_their_mean_size": 3.1}, "PBEsol against r²SCAN+rVV10": {"on_each_member's_sign": {"agree": 3, "disagree": 0}, "on_each_pair's_order": {"agree": 3, "disagree": 0}, "mean_difference": 0.433, "mean_absolute_difference_as_percent_of_the_mean_size": 1.9, "mean_absolute_difference_in_changes_between_members_as_percent_of_their_mean_size": 12.5}, "LDA against r²SCAN+rVV10": {"on_each_member's_sign": {"agree": 3, "disagree": 0}, "on_each_pair's_order": {"agree": 3, "disagree": 0}, "mean_difference": -0.767, "mean_absolute_difference_as_percent_of_the_mean_size": 3.4, "mean_absolute_difference_in_changes_between_members_as_percent_of_their_mean_size": 25.0}}}, {"quantity": "the tetragonal phase's static permittivity normal to the film, with its fourfold axis in the film's plane", "methods_and_checks": ["DFT, for one domain at 0 K, from structures that the learned potential PET-MAD proposed. Each functional has its own relaxations. Against measurements, the static permittivity of stress-free cells in r²SCAN+rVV10 had errors of −31 to +145% (8 values) in HfO2 and its alloys and −11 to +27% (6 values) in ZrO2 and its alloys."], "members": [{"member": "HfO2", "note": "In every method the tetragonal cell has distorted with the cell's own period, and only 0% of the Hf and Zr that could have eight bonds keep them. That can halve its permittivity.", "r²SCAN+rVV10": 35.7, "r²SCAN": 38.0, "PBEsol": 37.7, "LDA": 33.9}, {"member": "ZrO2", "note": "In LDA the tetragonal cell has distorted with the cell's own period, and only 0% of the Hf and Zr that could have eight bonds keep them. That can halve its permittivity. The other methods are in a less distorted form. The tetragonal phase's ions don't respond linearly to fields of ±1 MV/cm in r²SCAN+rVV10, so its linear values may hold only for much smaller ones. The tetragonal phase's atoms moved further after its cell was relaxed, which leaves a stress of 0.8 GPa in LDA.", "r²SCAN+rVV10": 45.9, "PBEsol": 46.4, "LDA": 34.0}], "agreement": {"margin": 0.3, "all methods": {"on_each_member's_sign": {"agree": 2, "disagree": 0}, "on_each_pair's_order": {"agree": 0, "disagree": 0, "too_close_to_tell": 1}}, "PBEsol against r²SCAN+rVV10": {"on_each_member's_sign": {"agree": 2, "disagree": 0}, "on_each_pair's_order": {"agree": 1, "disagree": 0}, "mean_difference": 1.25, "mean_absolute_difference_as_percent_of_the_mean_size": 3.1, "mean_absolute_difference_in_changes_between_members_as_percent_of_their_mean_size": 14.7}, "LDA against r²SCAN+rVV10": {"on_each_member's_sign": {"agree": 2, "disagree": 0}, "on_each_pair's_order": {"agree": 0, "disagree": 0, "too_close_to_tell": 1}, "mean_difference": -6.85, "mean_absolute_difference_as_percent_of_the_mean_size": 16.8, "mean_absolute_difference_in_changes_between_members_as_percent_of_their_mean_size": 99.0}}}]}